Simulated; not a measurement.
{"property": "binding energies and charge levels of a defect pair", "host": "α-Al₂O₃", "formula": "Al2O3", "space_group": "R-3c", "defect": "Mg on a site of Al next to an interstitial Cu", "symbol": "Mg_Al–Cu_i", "method": "The defects' values and the gaps are calculated by DFT, and not measured. The main ones are the hybrid HSE06's, with PBE0's and r²SCAN's beside them where those were obtained. The program is the DFT code, a plane-wave PAW code, at 420 eV, with one mean-value k-point in each supercell. In every functional the cell is held at r²SCAN's lattice, and the host's sites and the distances between them are r²SCAN's. At each charge r²SCAN relaxed many starts in the small cell (sites, bonds made or broken, spins and random moves), and the best of those in the main cell. HSE06 then relaxed the best few at the charges that might be stable, with further starts where a carrier might settle on one atom. PBE0, whose gap is wider, relaxed HSE06's lowest states again. Charged cells have Kumagai and Oba's correction (Phys. Rev. B 89, 195205), by our own code, with the static permittivity. Band edges are the perfect crystal's in the same functional, a hybrid's from a coarse mesh plus r²SCAN's change to a fine one, and they aren't shifted to the measured gap. As a check of the size, r²SCAN's lowest structures were relaxed again in the large cell. There is no spin–orbit coupling, dispersion term or vibrational energy. Each run's spin is collinear and fixed. Open shells with no net spin were tried only on dangling bonds in a covalent crystal, or where some moments had turned over by themselves. Holes on separate anions were mostly tried only with parallel spins, so their net spin is undecided.", "known_error": "Against 60 measured levels of pairs, most of them in Si and none a deep one in an oxide, this method's HSE06 missed by 0.09 eV on average and by at most 0.42, so close levels or spins may be in the wrong order, and 14 of the 60 came out metastable or at or beyond a band's edge. Against 18 measured binding energies HSE06 missed by 0.21 eV on average and by at most 0.74, nearly always binding too strongly. Other functionals' values weren't checked against measurements. Levels in wide-gap oxides and nitrides are probably less sure, since they move with the share of exact exchange. The large cell moved about 95% of r²SCAN's levels and bindings by 0.09 eV or less, though it tends to move a layered host's further. Searching 61 defects again, with three times the random moves, found a lower state in HSE06 for 5 of them, by 0.2 to 0.5 eV, and at 7 of 183 stable charges.", "definitions": "The two parts are nearest neighbours of their kinds of site, and an interstitial lies beside its partner or on an atom beside it. A binding energy is the separate parts' energy less the pair's, so it's positive where they attract. At a fixed charge the parts share it in the cheapest way that their counted states allow, which may leave a hole (h⁺) or an electron (e⁻) to the crystal. At a given Fermi level each has its own stable charge, and electrons come and go at that level. A neutral defect is the lowest of its neutral state and its charged ones with their carriers given to the crystal, at the band's edge or self-trapped. Each charge has the lowest sites, shape and spin that were found for it, so a level may join states on unlike sites. Levels are thermodynamic. Stable charges, structures and unlabelled values are HSE06's. A level at or just beyond an edge is of a localised state, and may lie inside the real gap, above all where HSE06's is too narrow. Another functional's values are for the same charges, from its own valence band, and may lie outside its own gap. They're left out where no such state was obtained in it, or its lowest isn't counted. A state isn't counted if a carrier has over 30% of its weight spread on the far half of the atoms, so shallow, hydrogen-like levels are missing, and such a donor or acceptor shows as charged across the gap. Nor is one in which the host breaks down at an extreme charge, by joining its anions with more holes than the parts bring or by further atoms leaving their sites, though most that have a milder charge's shape do count, as do most pairs with v_O at +2. Such states weren't searched in full. A state's energy is its cell's less the perfect cell's, with its electrons exchanged at the valence band's top and no reservoir for its atoms. Its nearest atoms are in Å from its middle. An atom's moment is the spin in its share of the cell, which can be a neighbour's dangling bond's. A small v is a vacancy.", "notes_with_values_in_HSE06_unless_they_name_another_method": ["Some of these results are doubtful; see the notes after them."], "band_gap_eV": {"HSE06": 8.11, "PBE0": 8.86, "r2SCAN": 7.14}, "binding_energies": {"at_fixed_charge": [{"reaction": "Mg_Al(-1) + Cu_i(+3) → Mg_Al–Cu_i(+2)", "binding_eV": {"HSE06": 1.58, "PBE0": 1.58, "r2SCAN": 1.66, "r2SCAN_in_the_large_cell": 1.59}}, {"reaction": "Mg_Al(-1) + Cu_i(+2) → Mg_Al–Cu_i(+1)", "binding_eV": {"HSE06": 1.14, "PBE0": 1.14, "r2SCAN": 1.18, "r2SCAN_in_the_large_cell": 1.16}}, {"reaction": "Mg_Al(-1) + Cu_i(+1) → Mg_Al–Cu_i(0)", "binding_eV": {"HSE06": 0.66, "PBE0": 0.66, "r2SCAN": 0.67, "r2SCAN_in_the_large_cell": 0.67}}, {"reaction": "Mg_Al(-1) + Cu_i(-1) → Mg_Al–Cu_i(-2)", "binding_eV": {"HSE06": -0.09, "PBE0": -0.08, "r2SCAN": -0.09, "r2SCAN_in_the_large_cell": -0.08}}], "by_fermi_level_in_HSE06": [{"fermi_level": "the valence band's top", "reaction": "Mg_Al(+1) + Cu_i(+3) + 2 e⁻ → Mg_Al–Cu_i(+2)", "binding_eV": {"HSE06": 0.61}}, {"fermi_level": "mid-gap", "reaction": "Mg_Al(-1) + Cu_i(+1) → Mg_Al–Cu_i(0)", "binding_eV": {"HSE06": 0.66}}, {"fermi_level": "the conduction band's bottom", "reaction": "Mg_Al(-1) + Cu_i(-1) → Mg_Al–Cu_i(-2)", "binding_eV": {"HSE06": -0.09}}], "between_neutral_defects_in_HSE06": {"binding_eV": {"HSE06": 7.68}, "with_their_carriers_in_the_crystal": []}}, "stable_charges_in_HSE06": [2, 1, 0, -2], "charge_transition_levels": [{"transition": "(+2/+1)", "above_valence_band_eV": {"HSE06": 1.22, "PBE0": 1.59, "r2SCAN": 0.92, "r2SCAN_in_the_large_cell": 0.9}, "below_conduction_band_in_HSE06_eV": 6.89}, {"transition": "(+1/0)", "above_valence_band_eV": {"HSE06": 3.26, "PBE0": 3.65, "r2SCAN": 2.55, "r2SCAN_in_the_large_cell": 2.55}, "below_conduction_band_in_HSE06_eV": 4.84}, {"transition": "(0/-2)", "above_valence_band_eV": {"HSE06": 7.61, "PBE0": 7.99, "r2SCAN": 6.75, "r2SCAN_in_the_large_cell": 6.74}, "below_conduction_band_in_HSE06_eV": 0.5}], "levels_of_metastable_charges_between": [{"transition": "(0/-1)", "above_valence_band_eV": {"HSE06": 8.01, "r2SCAN": 7.18}, "below_conduction_band_in_HSE06_eV": 0.1}, {"transition": "(-1/-2)", "above_valence_band_eV": {"HSE06": 7.21, "r2SCAN": 6.31}, "below_conduction_band_in_HSE06_eV": 0.89}], "parts_alone": {"Mg_Al": {"stable_charges_in_HSE06": [1, 0, -1], "charge_transition_levels": [{"transition": "(+1/0)", "above_valence_band_eV": {"HSE06": 0.28, "PBE0": 0.66}, "below_conduction_band_in_HSE06_eV": 7.82}, {"transition": "(0/-1)", "above_valence_band_eV": {"HSE06": 0.69, "PBE0": 1.06, "r2SCAN": 0.21, "r2SCAN_in_the_large_cell": 0.2}, "below_conduction_band_in_HSE06_eV": 7.42}]}, "Cu_i": {"stable_charges_in_HSE06": [3, 2, 1, -1], "charge_transition_levels": [{"transition": "(+3/+2)", "above_valence_band_eV": {"HSE06": 0.78, "PBE0": 1.16, "r2SCAN": 0.44, "r2SCAN_in_the_large_cell": 0.47}, "below_conduction_band_in_HSE06_eV": 7.33}, {"transition": "(+2/+1)", "above_valence_band_eV": {"HSE06": 2.78, "PBE0": 3.17, "r2SCAN": 2.05, "r2SCAN_in_the_large_cell": 2.06}, "below_conduction_band_in_HSE06_eV": 5.33}, {"transition": "(+1/-1)", "above_valence_band_eV": {"HSE06": 7.24, "PBE0": 7.62, "r2SCAN": 6.36, "r2SCAN_in_the_large_cell": 6.36}, "below_conduction_band_in_HSE06_eV": 0.87}], "levels_of_metastable_charges_between": [{"transition": "(+1/0)", "above_valence_band_eV": {"HSE06": 7.71, "PBE0": 8.1, "r2SCAN": 6.81, "r2SCAN_in_the_large_cell": 6.8}, "below_conduction_band_in_HSE06_eV": 0.4}, {"transition": "(0/-1)", "above_valence_band_eV": {"HSE06": 6.76, "PBE0": 7.14, "r2SCAN": 5.92, "r2SCAN_in_the_large_cell": 5.91}, "below_conduction_band_in_HSE06_eV": 1.34}]}}, "states": [{"method": "HSE06", "charge": 3, "stable_for_fermi_levels_eV": null, "net_spin_μB": 1, "structure": "One Mg lies on a 6-fold site of Al, with 6 O at 1.95 to 2.23 Å. One Cu lies between the sites, with 6 O at 1.91 to 1.93 Å and 2 Al at 2.28 Å. Those two atoms are 2.87 Å apart. Its largest moments, in μB, are 1.01 on Cu, -0.66 on O, 0.17 on O, 0.15 on O, 0.15 on O and 0.15 on O. With opposed moments it may be a broken-symmetry stand-in, in which case the true spin state and the gaps to other spins may differ.", "energy_eV": {"HSE06": -8008.506}, "of_which_Kumagai_Oba_correction_eV": 1.834}, {"method": "HSE06", "charge": 2, "stable_for_fermi_levels_eV": [0.0, 1.22], "net_spin_μB": 2, "structure": "One Cu lies between the sites, with 6 O at 1.92 to 1.93 Å, 1 Mg at 2.24 Å and 1 Al at 2.29 Å. One Mg lies 0.32 Å from a 6-fold site of Al, with 6 O at 1.91 to 2.06 Å, 1 Cu at 2.24 Å and 1 Al at 2.44 Å. Those two atoms are 2.24 Å apart. Its largest moments, in μB, are 1.00 on Cu, 0.16 on O, 0.16 on O, 0.16 on O, 0.15 on O and 0.15 on O.", "energy_eV": {"HSE06": -8008.891}, "of_which_Kumagai_Oba_correction_eV": 0.956, "nearest_atoms": ["Cu 0.00 0.00 1.12", "Mg 0.00 0.00 -1.12", "O -1.53 -0.04 -2.25", "O 0.80 -1.31 -2.25", "O 0.73 1.35 -2.25", "O 1.65 -0.07 0.12", "O -0.88 -1.39 0.12", "O -0.77 1.46 0.12", "O 0.75 -1.39 2.23", "O 0.83 1.35 2.23", "O -1.58 0.04 2.23", "Al 0.00 0.00 3.41", "Al 0.00 0.00 -3.56"], "next_state_found": {"method": "HSE06", "higher_by_eV": {"HSE06": 0.2}, "net_spin_μB": 2, "structure": "One Mg lies on a 6-fold site of Al, with 6 O at 1.90 to 2.20 Å. One Cu lies between the sites, with 6 O at 1.90 to 1.93 Å and 2 Al at 2.28 Å. Those two atoms are 2.85 Å apart. Its largest moments, in μB, are 1.01 on Cu, 0.17 on O, 0.16 on O, 0.16 on O, 0.15 on O and 0.15 on O."}}, {"method": "HSE06", "charge": 1, "stable_for_fermi_levels_eV": [1.22, 3.26], "net_spin_μB": 1, "structure": "One Cu lies between the sites, with 6 O at 1.94 to 2.09 Å, 1 Mg at 2.20 Å and 1 Al at 2.26 Å. One Mg lies 0.30 Å from a 6-fold site of Al, with 6 O at 1.91 to 2.08 Å, 1 Cu at 2.20 Å and 1 Al at 2.45 Å. Those two atoms are 2.20 Å apart. Its largest moments, in μB, are 0.70 on Cu.", "energy_eV": {"HSE06": -8007.674}, "of_which_Kumagai_Oba_correction_eV": 0.317, "nearest_atoms": ["Cu -0.02 0.00 1.10", "Mg 0.02 0.00 -1.10", "O 0.79 -1.30 -2.26", "O 0.72 1.35 -2.26", "O -1.53 -0.04 -2.24", "O -0.78 1.48 0.11", "O 0.73 -1.41 2.21", "O -0.94 -1.40 0.10", "O 0.84 1.36 2.23", "O 1.76 -0.10 0.02", "O -1.71 0.07 2.31", "Al -0.05 0.01 3.36", "Al -0.01 0.00 -3.55"], "next_state_found": {"method": "HSE06", "higher_by_eV": {"HSE06": 0.16}, "net_spin_μB": 1, "structure": "One Mg lies on a 6-fold site of Al, with 6 O at 1.91 to 2.18 Å. One Cu lies between the sites, with 6 O at 1.93 to 2.06 Å and 2 Al at 2.25 Å. Those two atoms are 2.83 Å apart. Its largest moments, in μB, are 0.70 on Cu."}}, {"method": "HSE06", "charge": 0, "stable_for_fermi_levels_eV": [3.26, 7.61], "net_spin_μB": 0, "structure": "One Mg lies on a 6-fold site of Al, with 6 O at 1.94 to 2.09 Å, 1 Cu at 2.15 Å and 1 Al at 2.48 Å. One Cu lies between the sites, with 6 O at 2.07 to 2.08 Å, 1 Mg at 2.15 Å and 1 Al at 2.19 Å. Those two atoms are 2.15 Å apart.", "energy_eV": {"HSE06": -8004.412}, "of_which_Kumagai_Oba_correction_eV": 0, "nearest_atoms": ["Mg 0.00 0.00 -1.07", "Cu 0.00 0.00 1.07", "O 0.73 1.34 -2.28", "O -1.52 -0.04 -2.28", "O 0.79 -1.30 -2.28", "O -0.98 -1.49 0.01", "O -0.80 1.59 0.01", "O 1.78 -0.11 0.01", "O 0.78 -1.52 2.25", "O -1.71 0.08 2.25", "O 0.93 1.44 2.25", "Al 0.00 0.00 3.26", "Al 0.00 0.00 -3.55"], "next_state_found": {"method": "HSE06", "higher_by_eV": {"HSE06": 0.08}, "net_spin_μB": 0, "structure": "One Mg lies on a 6-fold site of Al, with 6 O at 1.92 to 2.22 Å. One Cu lies between the sites, with 6 O at 1.98 to 2.18 Å and 2 Al at 2.19 to 2.20 Å. Those two atoms are 2.66 Å apart."}}, {"method": "HSE06", "charge": -1, "stable_for_fermi_levels_eV": null, "net_spin_μB": 1, "structure": "One Cu lies between the sites, with 2 Al at 2.13 to 2.35 Å and 6 O at 2.14 to 2.18 Å. One Mg lies on a 6-fold site of Al, with 6 O at 1.90 to 2.20 Å and 1 Al at 2.48 Å. Those two atoms are 4.60 Å apart. Its largest moments, in μB, are 0.29 on Al, 0.22 on Cu, 0.11 on O, 0.11 on O and 0.11 on O.", "energy_eV": {"HSE06": -7996.405}, "of_which_Kumagai_Oba_correction_eV": 0.009}, {"method": "HSE06", "charge": -2, "stable_for_fermi_levels_eV": [7.61, 8.11], "net_spin_μB": 0, "structure": "One O lies between the sites, with 4 Al at 1.80 to 1.95 Å and 2 O at 2.16 to 2.23 Å. One Cu lies between the sites, with 6 O at 2.04 to 2.54 Å and 4 Al at 2.19 to 2.32 Å. One Mg lies on a 6-fold site of Al, with 6 O at 1.95 to 2.18 Å. A 4-fold site of O is empty, 1.23 Å from the O, 1.49 Å from the Cu and 3.18 Å from the Mg.", "energy_eV": {"HSE06": -7989.193}, "of_which_Kumagai_Oba_correction_eV": 0.285, "nearest_atoms": ["O -0.47 -1.29 -1.25", "Cu -0.73 0.14 0.83", "Mg 1.33 1.93 0.60", "Al -0.92 -2.08 0.30", "Al 1.32 -0.84 -1.55", "Al -0.95 -2.03 -2.93", "O 2.07 0.32 -0.24", "Al -1.12 0.56 -1.28", "O 2.31 3.42 -0.21", "O -0.45 2.10 -0.24", "Al 1.32 -0.83 1.24", "O 0.64 0.68 2.24", "O 2.83 1.98 2.05", "O -1.95 -0.81 2.26", "O 0.57 3.26 2.06", "O 0.85 -2.42 -2.53", "O -2.06 -0.52 -2.60", "Al -1.07 0.62 3.07", "O -2.77 0.50 -0.22", "O 0.39 0.62 -2.42", "O -1.97 1.96 2.03", "O 2.03 -2.12 -0.19"], "next_state_found": {"method": "HSE06", "higher_by_eV": {"HSE06": 0.06}, "net_spin_μB": 0, "structure": "One O lies between the sites, with 3 Al at 1.77 to 1.89 Å, 1 Mg at 2.06 Å and 2 O at 2.22 to 2.28 Å. One Cu lies between the sites, with 6 O at 2.07 to 2.52 Å and 4 Al at 2.23 to 2.33 Å. One Mg lies on a 6-fold site of Al, with 7 O at 1.98 to 2.24 Å. A 4-fold site of O is empty, 1.16 Å from the O, 1.49 Å from the Cu and 3.21 Å from the Mg. Of the host's other atoms, these have drawn apart: O–Al from 1.97 to 2.64 Å."}}], "search": {"charges_tried": [-4, -3, -2, -1, 0, 1, 2, 3], "r2SCAN_relaxations_in_the_small_cell": 389, "r2SCAN_relaxations_in_the_main_cell": 49, "HSE06_relaxations": 28}, "host_crystal": {"lattice": "relaxed in r²SCAN", "primitive_cell_Å": ["-4.7587 0.0000 0.0000", "2.3794 -4.1212 0.0000", "-2.3794 1.3737 4.3315"], "atoms_Å": ["Al -4.7587 0.0000 1.9243", "Al 0.0000 -2.7474 2.4072", "Al -2.3794 -1.3737 0.2415", "Al -2.3794 -1.3737 4.0901", "O -3.3008 0.0000 3.2487", "O -1.4579 -2.7474 1.0829", "O -3.1083 -2.8586 3.2487", "O -1.6504 0.1112 1.0829", "O -0.7289 -1.2626 3.2487", "O -4.0298 -1.4849 1.0829"], "static_permittivity_in_r2SCAN_xx_yy_zz": [9.3, 9.3, 11.3], "supercells": {"small": {"atoms": 80, "nearest_image_Å": 9.5}, "main": {"atoms": 190, "nearest_image_Å": 12.7, "matrix": [[-2, -3, -1], [0, 2, -1], [3, 0, -1]], "k_point": [0.23, -0.23, -0.25]}, "large": {"atoms": 380, "nearest_image_Å": 16.1}}}, "notes_on_the_results": {"notes_with_values_in_HSE06_unless_they_name_another_method": ["Mg_Al–Cu_i(+2) is metastable: in r²SCAN the same atoms are 0.17 eV lower as another defect, which isn't counted and wasn't itself searched. There: One Cu lies 0.33 Å from a 6-fold site of Al, with 6 O at 1.89 to 2.03 Å and 1 Mg at 2.21 Å. One Mg lies between the sites, with 6 O at 1.96 to 1.97 Å, 1 Cu at 2.21 Å and 1 Al at 2.30 Å. Those two atoms are 2.21 Å apart. Its largest moments, in μB, are 0.95 on Cu, 0.20 on O, 0.20 on O, 0.20 on O, 0.10 on O and 0.10 on O.", "Mg_Al–Cu_i(-2) has more of the host's atoms off their sites than at 0, so its further carriers may be held by the rearranged host as much as by the defect.", "In r²SCAN, at some Fermi levels, the atoms of Mg_Al–Cu_i are lower as another defect of charge +2, which isn't counted. There: One Cu lies 0.33 Å from a 6-fold site of Al, with 6 O at 1.89 to 2.03 Å and 1 Mg at 2.21 Å. One Mg lies between the sites, with 6 O at 1.96 to 1.97 Å, 1 Cu at 2.21 Å and 1 Al at 2.30 Å. Those two atoms are 2.21 Å apart. Its largest moments, in μB, are 0.95 on Cu, 0.20 on O, 0.20 on O, 0.20 on O, 0.10 on O and 0.10 on O.", "Cu_i(-1) has more of the host's atoms off their sites than at +1, so its further carriers may be held by the rearranged host as much as by the defect.", "Cu_i(-3) has a state in which atoms of the host have left their sites to take the further electrons, which isn't counted. It would lie under the more positive charges for a Fermi level above 7.83 eV."]}, "run_times": ["search of many r²SCAN relaxations, four at a time, in the small cell, 11 runs (80 to 81 atoms): 234 to 1,459 s each on 16 vCPUs (AMD EPYC).", "r²SCAN relaxation, in the main cell, 50 runs: 32 to 325 s each on 8 vCPUs (AMD EPYC, Intel Xeon).", "HSE06 band edges, in the primitive cell (10 atoms): 9 s on 32 vCPUs (AMD EPYC).", "r²SCAN band edges, in the primitive cell, 2 runs (10 atoms): 8 to 29 s each on 32 vCPUs (AMD EPYC).", "HSE06 relaxation, in the main cell, 29 runs: 5 to 24 s each on one H100.", "r²SCAN relaxation, in the large cell: 32 s on 32 vCPUs (AMD EPYC).", "r²SCAN relaxation, in the large cell, 4 runs: 6 to 10 s each on one H100.", "PBE0 relaxation, in the main cell, 5 runs: 6 to 11 s each on one H100.", "PBE0 band edges, in the primitive cell (10 atoms): 10 s on 32 vCPUs (AMD EPYC)."]}